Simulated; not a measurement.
{"formula": "Ag2AuZn", "space_group": "I4/mmm", "property": "plasma frequency and Fermi velocity", "method": {"name": "r²SCAN", "program": "The DFT code and BoltzTraP2 26.3.1", "known_error": "In our tests on 28 metals, its plasma frequencies missed the measured ones by 13% in the median and were mostly too high, most of all in the magnets Fe and FeSn, at 1.7 and 2.6 times the measured."}, "notes": ["BoltzTraP2 interpolated the bands from 975 irreducible k-points. The sums over the Fermi surface are at 300 K, without spin–orbit coupling. The plasma frequency is Drude's, unscreened. All electrons are taken to have one mean free path λ, which isn't calculated. Correlations that make electrons heavier are left out."], "structure": {"cell": {"a": 4.234, "c": 14.684}, "sites": [["Ag", "4c", 0, 0.5, 0], ["Ag", "4e", 0, 0, 0.1315], ["Au", "4e", 0, 0, 0.3609], ["Zn", "4d", 0, 0.5, 0.25]], "relaxed_in": "r²SCAN", "starting_structure": "a calculated one from the Alexandria database"}, "values": {"plasma_frequency_eV": 8.21, "rms_fermi_velocity_1e5_m_per_s": 12.8, "resistivity_times_mean_free_path_1e-16_ohm_m2": 9.64, "lowest_plasma_frequency_eV": 7.7, "highest_plasma_frequency_eV": 8.45, "resistivity_times_mean_free_path_along_best_axis_1e-16_ohm_m2": 9.02, "resistivity_times_mean_free_path_along_worst_axis_1e-16_ohm_m2": 11.2}, "ground_state": {"method": "r²SCAN", "program": "dft", "energy_above_hull_meV_per_atom": 11, "magnetic_order": "none"}, "notes_on_the_results": {"notes": ["The plasma frequency is 8.45 eV in the ab plane and 7.70 along c, with a root mean square of 8.21. On their own k-mesh, these sums have 0.26 states per eV and atom at the Fermi level.", "The resistivity times λ is 9.02 × 10⁻¹⁶ Ω m² in the ab plane and 11.2 along c, with a harmonic mean of 9.64."]}, "run_times": {"this_property": ["r²SCAN single point with band energies, 2 runs (8 atoms, 400 k-points): 13 s (bands at 65 k-points) and 23 s (bands at 161 k-points) on 4 vCPUs (AMD EPYC).", "r²SCAN single point with band energies, 5 runs (8 atoms, 400 k-points): from 15 s to 17 s (both of those: bands at 320 k-points) on 16 vCPUs (AMD EPYC), summing to 82 s.", "BoltzTraP2, band interpolation and Boltzmann transport, 4 runs (8 atoms, 5 bands): from 11 s (387 irreducible k-points) to 17 s (975 irreducible k-points) on 4 vCPUs (AMD EPYC), summing to 59 s.", "Together these used 28 vCPU-minutes."]}}